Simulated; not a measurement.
{"material": "amorphous As₂₇Sb₁₂Se₅₁.₂Te₉.₈", "family": "chalcogenide glasses", "design": {"Ge": 0, "As": 27, "Sb": 12, "Si": 0, "Ga": 0, "chalcogens": {"Se": 84, "Te": 16}}, "nominal_atomic_percent": {"As": 27, "Sb": 12, "Se": 51.24, "Te": 9.76}, "method": "One small cell of this glass, which a learned potential quenched from the melt. r²SCAN-D3 in the DFT code relaxed the atoms without spin, in a cell whose volume the potential had set, and HSE06 was run on the result. A gap lies between a cell's highest filled and lowest empty levels at Γ. The gap without tail states leaves about four orbitals per hundred atoms out of each band. The formation energy is from the elements' crystals, with no correction. The quench is many orders of magnitude faster than any real melt's, and the glass has no hydrogen or pores, so a deposited film may be denser or lighter. This composition may crystallise or unmix when it is really melted. In tests r²SCAN-D3 lowered the potential's resting cells by 20 to 75 meV/atom, so the potential's structures are approximate. No glass with Sb and without Ge was compared with measurements. In such selenides this potential has given Sb four Se at 2.72 Å, where measured Ge–Ga–Sb–Se glasses have three at 2.58 Å, so this network may be its artefact.", "check_against_measurements": "None of these values has been checked against measurements.", "atoms_in_the_cell": {"As": 22, "Sb": 10, "Se": 42, "Te": 8}, "shows_crystalline_order": false, "formation_energy_ev_per_atom": -0.042, "relaxation": {"converged": true, "steps": 25, "energy_change_ev": -2.237, "largest_force_left_ev_per_angstrom": 0.05}, "structure_from_the_learned_potential": {"cubic_cell_side_angstrom": 13.657, "positions_angstrom": {"As": [[0.419, 4.794, 3.951], [2.92, 9.326, 13.185], [11.198, 8.9, 10.5], [5.404, 5.435, 6.628], [3.944, 12.804, 8.141], [10.711, 12.969, 4.855], [6.449, 12.779, 8.327], [13.042, 7.789, 3.251], [1.813, 0.638, 5.608], [3.065, 10.447, 1.748], [7.377, 7.012, 6.266], [8.384, 10.838, 3.347], [2.176, 11.718, 11.145], [12.559, 3.601, 8.365], [3.844, 8.844, 6.657], [7.977, 1.69, 6.264], [11.88, 9.492, 8.169], [12.264, 12.449, 11.703], [8.432, 9.812, 9.214], [1.504, 12.653, 13.409], [2.671, 3.841, 4.611], [10.143, 0.399, 8.462]], "Sb": [[0.563, 6.841, 9.347], [3.71, 3.813, 0.904], [9.969, 6.454, 10.301], [8.972, 10.803, 13.136], [0.867, 10.451, 6.02], [2.531, 3.493, 8.343], [8.562, 4.595, 4.093], [7.909, 4.834, 0.264], [5.421, 5.038, 10.587], [11.796, 5.303, 0.738]], "Se": [[9.372, 6.852, 12.808], [3.858, 5.221, 3.083], [13.395, 8.416, 11.248], [2.525, 1.696, 3.549], [2.264, 9.875, 8.176], [10.175, 12.591, 10.452], [13.568, 8.384, 0.953], [12.496, 7.296, 7.449], [4.068, 6.848, 8.066], [12.926, 4.879, 10.467], [2.122, 8.368, 5.012], [9.7, 9.657, 7.148], [12.384, 13.61, 3.245], [11.005, 6.548, 2.872], [6.581, 2.937, 4.722], [7.199, 6.814, 3.859], [10.027, 3.403, 0.977], [3.685, 12.596, 0.813], [2.566, 12.133, 4.925], [3.717, 13.445, 10.453], [7.71, 7.528, 9.533], [3.459, 3.352, 10.755], [0.196, 12.362, 9.904], [0.122, 3.838, 1.776], [0.539, 1.929, 8.858], [6.338, 4.003, 8.274], [6.109, 1.431, 12.693], [1.322, 1.319, 12.813], [4.922, 5.813, 13.42], [5.08, 9.232, 2.29], [7.018, 13.12, 6.01], [3.797, 1.368, 7.027], [10.585, 2.6, 9.358], [6.501, 11.195, 12.37], [9.192, 5.449, 6.464], [2.038, 7.354, 0.596], [8.566, 9.26, 1.549], [7.485, 12.781, 2.221], [9.219, 13.117, 0.691], [9.77, 1.514, 4.652], [11.857, 9.835, 3.9], [6.271, 10.38, 8.304]], "Te": [[12.597, 3.153, 5.301], [12.223, 13.203, 7.032], [12.456, 1.278, 12.647], [12.797, 11.381, 2.067], [5.468, 8.859, 12.538], [7.574, 3.189, 11.537], [5.945, 10.429, 4.366], [6.063, 2.242, 1.456]]}}, "structure_relaxed_by_dft": {"cubic_cell_side_angstrom": 13.657, "positions_angstrom": {"As": [[0.342, 4.649, 3.624], [3.141, 9.297, 13.267], [11.036, 8.869, 10.513], [5.429, 5.831, 6.369], [3.745, 12.961, 8.304], [11.02, 13.13, 5.031], [6.229, 12.881, 8.251], [13.397, 7.897, 2.764], [1.527, 0.498, 5.42], [3.337, 10.17, 1.925], [7.725, 6.986, 6.219], [8.253, 10.851, 3.689], [2.424, 11.722, 11.115], [12.391, 3.445, 8.848], [3.5, 9.144, 6.788], [7.83, 1.468, 6.112], [11.592, 9.859, 8.283], [12.4, 12.038, 11.916], [8.181, 9.914, 9.248], [1.807, 12.263, 13.46], [2.477, 3.724, 4.45], [10.1, 0.418, 9.009]], "Sb": [[0.485, 7.203, 8.669], [3.846, 3.607, 0.823], [10.039, 6.376, 10.161], [9.068, 10.826, 13.521], [0.43, 10.334, 5.741], [2.595, 3.509, 8.28], [9.078, 4.381, 4.332], [8.009, 4.985, 0.212], [5.252, 5.341, 10.502], [11.932, 5.376, 0.427]], "Se": [[9.372, 6.945, 12.664], [4.024, 4.88, 3.048], [13.347, 8.49, 10.818], [2.577, 1.496, 3.524], [1.828, 9.625, 8.431], [10.35, 12.301, 10.671], [13.651, 8.358, 0.398], [12.094, 7.744, 7.188], [4.176, 7.172, 7.963], [12.75, 5.19, 10.448], [1.96, 8.347, 5.069], [9.485, 10.307, 7.22], [12.745, 0.617, 3.733], [11.341, 6.649, 2.608], [6.743, 3.029, 4.621], [7.75, 6.522, 3.756], [10.071, 3.559, 0.926], [3.973, 12.3, 0.798], [2.322, 11.958, 4.813], [3.663, 0.043, 10.57], [7.731, 7.567, 9.171], [3.331, 3.652, 10.746], [0.258, 12.363, 10.149], [0.215, 3.791, 1.399], [0.642, 2.07, 9.343], [5.687, 4.119, 8.021], [6.405, 1.671, 12.393], [1.375, 0.953, 13.287], [4.809, 5.702, 13.344], [5.321, 8.932, 2.257], [6.515, 13.122, 5.878], [3.601, 1.346, 6.98], [10.888, 2.253, 10.335], [6.74, 10.888, 12.239], [9.193, 5.141, 6.823], [2.064, 7.176, 0.041], [8.864, 9.324, 1.916], [6.939, 12.439, 2.471], [8.695, 13.101, 1.093], [9.398, 1.104, 4.346], [12.356, 9.887, 3.679], [6.031, 10.486, 8.316]], "Te": [[12.735, 3.066, 5.25], [12.099, 0.31, 7.315], [12.496, 0.618, 13.541], [12.512, 12.142, 1.786], [5.62, 8.621, 12.464], [7.55, 3.675, 11.266], [6.025, 9.678, 4.584], [6.387, 2.279, 1.242]]}}, "run_times": ["a learned potential's quench at 0.5 K/ps in LAMMPS, 4 melts to a run, 4 runs (400 atoms): 4,190 to 6,364 s each on 4 vCPUs (AMD EPYC, Intel Xeon).", "a learned potential's quench of 6 small cells in LAMMPS (82 atoms): 231 s on 4 vCPUs (AMD EPYC).", "r²SCAN-D3 relaxation, 6 runs (78 to 82 atoms): 189 to 776 s each on 16 vCPUs (AMD EPYC, Intel Xeon).", "r²SCAN-D3 single point, 6 runs (78 to 82 atoms): 10 to 31 s each on 16 vCPUs (AMD EPYC, Intel Xeon).", "HSE06 single point, 6 runs (78 to 82 atoms): 33 to 82 s each on 16 vCPUs (AMD EPYC, Intel Xeon)."]}